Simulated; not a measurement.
{"formula": "ScNi2B2", "space_group": "C2/c", "property": "orbital make-up of the electronic states", "method": {"name": "r²SCAN, with Löwdin's projections of the states", "program": "our DFT code", "known_error": "In our tests on 61 crystals, our DFT code and VASP agreed within 0.05 eV on a centre and 1 point on a share nine times in ten, but another choice of orbitals often changes a share by 10 to 60% of itself, and typically moves a centre by 0.1 eV, or by 0.3 for an early metal's d and 0.7 for a metal's p."}, "notes": ["Our DFT code projects the states on free atoms' orbitals, made orthogonal by Löwdin's method, and our own script averages over energy, so counts and shares are approximate.", "A shell's centre is the mean energy of the middle 80% of its filled states, over all its element's atoms, and its marks are the means around their 10% and 90% points. Its count includes its share of the bonds, so a formally empty shell has one too.", "Energies are from the Fermi level, and states are counted down to −12 eV, or −17 for Sc 3d and B 2p. A shell may have gaps between its marks, so its centre is a mean and needn't be a level. Weight in a distant band can pull a mark far out, and the centre too.", "Densities of states are of both spins, and are converged to about 5%, except beside narrow peaks and in dips. Those at the Fermi level are averaged over about 0.1 eV, so beside a steep edge they take in its tail.", "The rest of the states lies in shells that aren't named, such as most elements' outer s, or in no orbital, as between the atoms. Most metals' empty p shells aren't projected on, so their neighbours' counts and shares take in part of that weight.", "The d shell of Sc is wide enough to take in part of the neighbours' states, so its weight in the filled states and at the Fermi level can be too high."], "caution": "The crystal's structure or ground state is in some doubt; see the notes after the results.", "values": {"filled_shells": {"Sc 3d": {"electrons_per_atom": 1.8, "centre_eV": -2.68, "lower_mark_eV": -7.0, "upper_mark_eV": -0.4}, "Ni 3d": {"electrons_per_atom": 8.7, "centre_eV": -2.9, "lower_mark_eV": -5.0, "upper_mark_eV": -1.5}, "B 2p": {"electrons_per_atom": 2.8, "centre_eV": -4.47, "lower_mark_eV": -8.0, "upper_mark_eV": -1.2}}, "states_at_the_fermi_level_per_eV_per_atom": 0.53, "mean_states_per_eV_per_atom_in_ranges_from_the_fermi_level": {"−1.5 to 0 eV": 0.4, "−0.3 to 0 eV": 0.5, "0 to 0.3 eV": 0.46, "0 to 1.5 eV": 0.5}, "shares_at_the_fermi_level_percent": {"Ni 3d": 41, "Sc 3d": 26, "B 2p": 25, "the rest": 8}, "states_at_the_fermi_level_per_eV_per_atom_of_its_element": {"Sc 3d": 0.69, "Ni 3d": 0.55, "B 2p": 0.33}}, "structure": {"cell": {"a": 8.219, "b": 4.852, "c": 6.836, "beta": 126.27}, "sites": [["Sc", "4e", 0, 0.1324, 0.25], ["Ni", "8f", 0.179, 0.3461, 0.7978], ["B", "8f", 0.1, 0.4189, 0.0177]], "relaxed_in": "r²SCAN", "starting_structure": "a guess, made by putting other elements into another crystal's structure, and relaxing or resizing it with learned potentials"}, "ground_state": {"method": "r²SCAN", "program": "our DFT code", "energy_above_hull_meV_per_atom": 50, "magnetic_order": "none"}, "notes_on_the_results": {"notes": ["Within 1.5 eV of the Fermi level the density of states, per eV and atom and averaged over about 0.1 eV, is highest (0.68) at +0.75 eV. Within 1.5 eV of the Fermi level it is lowest (0.13) at −0.50 eV.", "The remaining notes are on the crystal's structure and ground state.", "Another structure of this formula, one from Alexandria in space group I4/mmm, lies 33 meV per atom below the crystal."]}, "run_times": {"this_property": ["Our DFT code, r²SCAN single point with density of states (10 atoms, 9×9×9 k-mesh, 17×17×17 k-mesh for the density of states): 36 s on 16 vCPUs (AMD EPYC)."]}}